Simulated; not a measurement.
{"formula": "Mo5Cr3", "space_group": "Cmmm", "property": "magnetic ground state among collinear orders", "method": {"name": "r²SCAN", "program": "dft", "known_error": "On metals of V to Ni other than oxides and halides in our tests, it told rightly whether a magnet has a net moment or is an antiferromagnet in 82 of 96, made strong magnets' net moments 14% too large on average, and gave moments to 13 of 22 that have no magnetic order. Its competing phases and elements may have used any of our builds. Put on one zero, their energies agreed within 0.13 meV per atom in nine of ten, but about one magnetic run in fifty ended in another state."}, "notes": ["The moments are spins alone, and a site's is that within a sphere whose radius is about 0.4 of its atom's shortest bond.", "A label such as Mo1 counts that element's sites, in the structure's order.", "Moments that are too large can reverse the polarisation's sign, as they do in iron.", "r²SCAN puts the magnetic metals Cr, Fe and Co too low in energy beside many of their compounds, so one that has been made can seem unstable, most of all where that element is among its competing phases.", "In our tests r²SCAN made most magnetic metals' net moments too large, a few by over half. A weak moment can be several times too large, and even a large one may not be real."], "caution": "Some of these results are doubtful; see the notes after them.", "structure": {"cell": {"a": 6.113, "b": 8.643, "c": 4.314}, "sites": [["Mo", "2a", 0, 0, 0], ["Mo", "4e", 0.25, 0.25, 0], ["Mo", "4h", 0.2545, 0, 0.5], ["Cr", "2b", 0.5, 0, 0], ["Cr", "4j", 0, 0.253, 0.5]], "relaxed_in": "r²SCAN", "starting_structure": "a calculated one from the Alexandria database"}, "values": {"magnetic_order": "ferrimagnetic", "kind_of_order_is_decided_in_this_method": true, "net_moment_μB_per_formula_unit": 0.79, "magnetisation_T": 0.081, "site_moments_μB": {"Mo1": 0.22, "Mo2": -0.53, "Mo3": -0.52, "Cr1": 1.0, "Cr2": 1.02}, "spin_polarisation_at_fermi_level_percent": -10, "list_of_orders": [{"order": "the ground state's order (spins opposed in all of the Cr2–Mo3 pairs at 2.61 Å)", "energy_meV_per_magnetic_atom": 0}, {"order": "no moments", "energy_meV_per_magnetic_atom": 15.9}]}, "ground_state": {"method": "r²SCAN", "program": "dft", "energy_above_hull_meV_per_atom": 157}, "notes_on_the_results": {"notes": ["By their coarse meshes of k-points, the list's energies can be several meV off.", "The polarisation is averaged over about 0.1 eV, and is negative since it favours the minority spin.", "Spins are opposed in all of the Cr2–Mo3 pairs at 2.61 Å and in all of the Cr1–Mo3 pairs at 2.63 Å.", "This is the lowest state found from 47 collinear starts. The list's distances and energies, per magnetic atom, are from rougher runs with fewer k-points, on the structure relaxed from parallel spins. Some spins of a parallel start turned over by themselves, so there is no relaxed parallel state to compare with. The atoms that count as magnetic here are 4/5 of the Mo and all of the Cr."]}}